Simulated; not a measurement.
{"series": "Exchange of F in GaF3 with a co-reactant, in the gas", "what_changes": "the co-reactant", "about": "These values are gathered from the members' own records, and the series may have further members that aren't given here. A pair of members is compared in the methods that have both. The methods disagree on it if two put it in opposite orders, each by more than any stated margin, and it's otherwise too close to tell if one is within that margin. Signs are counted likewise. A percentage is null where the mean size is within the margin. Agreement between methods doesn't show that they're right.", "quantities": [{"quantity": "the reaction's enthalpy at 298 K, in kJ/mol", "methods_and_checks": ["Single points, in Gaussian bases, on PBE0-D3(BJ) structures, with shared vibrational and spin–orbit terms. CCSD(T) is in a triple-zeta basis, with MP2's correction to quadruple zeta. A member may never have been made. The check that follows covers only the members that are marked as within it. On 30 measured exchange enthalpies (nearly all the mean, per ligand, of replacing all of a centre's halides, methyls or hydrides with HF or water), ωB97M-V is off by a mean of 5 kJ/mol (11%), and passes the marks that were set beforehand."], "members": [{"member": "NH3, which leaves NH2 on the centre and gives H–F", "ωB97M-V": 18.1, "PBE0-D3(BJ)": 16.3, "r²SCAN-D4": 23.0, "ωB97M(2)": 19.2, "CCSD(T)": 13.8}, {"member": "H2O, which leaves OH on the centre and gives H–F", "ωB97M-V": 14.6, "PBE0-D3(BJ)": 13.3, "r²SCAN-D4": 15.5, "ωB97M(2)": 13.6, "CCSD(T)": 10.3}, {"member": "H2S, which leaves SH on the centre and gives H–F", "ωB97M-V": -23.4, "PBE0-D3(BJ)": -29.8, "r²SCAN-D4": -22.9, "ωB97M(2)": -22.1, "CCSD(T)": -24.9}], "agreement": {"margin": 4.0, "all methods": {"on_each_member's_sign": {"agree": 3, "disagree": 0}, "on_each_pair's_order": {"agree": 2, "disagree": 0, "too_close_to_tell": 1}}, "PBE0-D3(BJ) against ωB97M-V": {"on_each_member's_sign": {"agree": 3, "disagree": 0}, "on_each_pair's_order": {"agree": 2, "disagree": 0, "too_close_to_tell": 1}, "mean_difference": -3.17, "mean_absolute_difference_as_percent_of_the_mean_size": 16.9, "mean_absolute_difference_in_changes_between_members_as_percent_of_their_mean_size": 12.3}, "r²SCAN-D4 against ωB97M-V": {"on_each_member's_sign": {"agree": 3, "disagree": 0}, "on_each_pair's_order": {"agree": 2, "disagree": 0, "too_close_to_tell": 1}, "mean_difference": 2.1, "mean_absolute_difference_as_percent_of_the_mean_size": 11.2, "mean_absolute_difference_in_changes_between_members_as_percent_of_their_mean_size": 10.6}, "ωB97M(2) against ωB97M-V": {"on_each_member's_sign": {"agree": 3, "disagree": 0}, "on_each_pair's_order": {"agree": 2, "disagree": 0, "too_close_to_tell": 1}, "mean_difference": 0.467, "mean_absolute_difference_as_percent_of_the_mean_size": 6.1, "mean_absolute_difference_in_changes_between_members_as_percent_of_their_mean_size": 5.5}, "CCSD(T) against ωB97M-V": {"on_each_member's_sign": {"agree": 3, "disagree": 0}, "on_each_pair's_order": {"agree": 2, "disagree": 0, "too_close_to_tell": 1}, "mean_difference": -3.37, "mean_absolute_difference_as_percent_of_the_mean_size": 18.0, "mean_absolute_difference_in_changes_between_members_as_percent_of_their_mean_size": 6.7}}}, {"quantity": "the saddle point's enthalpy over the separate reactants at 298 K, in kJ/mol", "methods_and_checks": ["Single points, in Gaussian bases, on PBE0-D3(BJ) structures, with shared vibrational and spin–orbit terms. CCSD(T) is in a triple-zeta basis, with MP2's correction to quadruple zeta. A member may never have been made. The check that follows covers only the members that are marked as within it. A check on 9 measured activation energies (of β-hydride elimination from alkyls of B, Al and Ga, and of the decay of SiH4, Si2H6 and GeH4) missed its marks, as only 5 gave a saddle in PBE0. With ωB97M-V added for such saddles, 9 of the same cases give one, and ωB97M-V is off by a mean of 10 kJ/mol (6.3%), and most on Si2H6, whose saddle lies under its products. Its changes between like molecules are 83% off, and too few are clear for a verdict. Any complex of the two reactants isn't calculated here. Where a Lewis acid meets a base such as NH3 or H2O, the barrier from their complex can be higher by 100 kJ/mol or more."], "members": [{"member": "H2O, which leaves OH on the centre and gives H–F", "note": "The saddle lies below the separate reactants, which first bind to each other. In enthalpy the saddle lies below the separate products, so parting those takes more than this barrier.", "ωB97M-V": -33.5, "PBE0-D3(BJ)": -36.0, "r²SCAN-D4": -43.9, "ωB97M(2)": -31.2, "CCSD(T)": -33.4}, {"member": "H2S, which leaves SH on the centre and gives H–F", "note": "The saddle lies below the separate reactants, which first bind to each other. In enthalpy the saddle lies below the separate products, so parting those takes more than this barrier.", "ωB97M-V": -30.0, "PBE0-D3(BJ)": -43.0, "r²SCAN-D4": -50.3, "ωB97M(2)": -26.8, "CCSD(T)": -25.7}], "agreement": {"margin": 4.0, "all methods": {"on_each_member's_sign": {"agree": 2, "disagree": 0}, "on_each_pair's_order": {"agree": 0, "disagree": 1}}, "PBE0-D3(BJ) against ωB97M-V": {"on_each_member's_sign": {"agree": 2, "disagree": 0}, "on_each_pair's_order": {"agree": 0, "disagree": 0, "too_close_to_tell": 1}, "mean_difference": -7.75, "mean_absolute_difference_as_percent_of_the_mean_size": 24.4, "mean_absolute_difference_in_changes_between_members_as_percent_of_their_mean_size": null}, "r²SCAN-D4 against ωB97M-V": {"on_each_member's_sign": {"agree": 2, "disagree": 0}, "on_each_pair's_order": {"agree": 0, "disagree": 0, "too_close_to_tell": 1}, "mean_difference": -15.3, "mean_absolute_difference_as_percent_of_the_mean_size": 48.3, "mean_absolute_difference_in_changes_between_members_as_percent_of_their_mean_size": null}, "ωB97M(2) against ωB97M-V": {"on_each_member's_sign": {"agree": 2, "disagree": 0}, "on_each_pair's_order": {"agree": 0, "disagree": 0, "too_close_to_tell": 1}, "mean_difference": 2.75, "mean_absolute_difference_as_percent_of_the_mean_size": 8.7, "mean_absolute_difference_in_changes_between_members_as_percent_of_their_mean_size": null}, "CCSD(T) against ωB97M-V": {"on_each_member's_sign": {"agree": 2, "disagree": 0}, "on_each_pair's_order": {"agree": 0, "disagree": 0, "too_close_to_tell": 1}, "mean_difference": 2.2, "mean_absolute_difference_as_percent_of_the_mean_size": 6.9, "mean_absolute_difference_in_changes_between_members_as_percent_of_their_mean_size": null}}}]}